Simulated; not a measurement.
{"series": "Ions by the loss of X from Zr(NH2)3X, in the gas", "what_changes": "the ligand X", "about": "These values are gathered from the members' own records, and the series may have further members that aren't given here. A pair of members is compared in the methods that have both. The methods disagree on it if two put it in opposite orders, each by more than any stated margin, and it's otherwise too close to tell if one is within that margin. Signs are counted likewise. A percentage is null where the mean size is within the margin. Agreement between methods doesn't show that they're right.", "quantities": [{"quantity": "the threshold at 0 K of dissociative attachment, with the electron on what is lost, in eV", "methods_and_checks": ["A threshold is the least energy that an electron has to bring for the parts at rest, with no barrier or resonance calculated, and a negative one means that the step gives out energy. Single points in PySCF, in a triple-zeta basis with diffuse functions (quadruple zeta for CCSD(T)), on ωB97X-D3(BJ) structures, with a shared spin–orbit shift and, unless the value is vertical, zero-point energy. A member may never have been made. Each ion has the lowest form that any start reached. Other isomers weren't searched for, and may lie lower. Thresholds of attachment aren't checked against measurements."], "members": [{"member": "e⁻ + ZrCp(NH2)3 → Zr(NH2)3 + Cp⁻ (X = Cp)", "ωB97M-V": 2.36, "PBE0-D3(BJ)": 2.25, "r²SCAN-D4": 2.19, "B2GP-PLYP-D3(BJ)": 2.45}, {"member": "e⁻ + ZrCl(NH2)3 → Zr(NH2)3 + Cl⁻ (X = Cl)", "ωB97M-V": 1.67, "PBE0-D3(BJ)": 1.65, "r²SCAN-D4": 1.64, "B2GP-PLYP-D3(BJ)": 1.76, "CCSD(T)": 1.69}, {"member": "e⁻ + Zr(NH2)4 → Zr(NH2)3 + NH2⁻ (X = NH2, amido)", "ωB97M-V": 3.6, "PBE0-D3(BJ)": 3.56, "r²SCAN-D4": 3.48, "B2GP-PLYP-D3(BJ)": 3.61, "CCSD(T)": 3.53}, {"member": "e⁻ + Zr(NH2)3(NMe2) → Zr(NH2)3 + NMe2⁻ (X = NMe2, dimethylamido)", "ωB97M-V": 3.26, "PBE0-D3(BJ)": 3.18, "r²SCAN-D4": 3.08, "B2GP-PLYP-D3(BJ)": 3.37, "CCSD(T)": 3.31}], "agreement": {"margin": 0.05, "all methods": {"on_each_member's_sign": {"agree": 4, "disagree": 0}, "on_each_pair's_order": {"agree": 6, "disagree": 0}}, "PBE0-D3(BJ) against ωB97M-V": {"on_each_member's_sign": {"agree": 4, "disagree": 0}, "on_each_pair's_order": {"agree": 6, "disagree": 0}, "mean_difference": -0.0625, "mean_absolute_difference_as_percent_of_the_mean_size": 2.3, "mean_absolute_difference_in_changes_between_members_as_percent_of_their_mean_size": 4.6}, "r²SCAN-D4 against ωB97M-V": {"on_each_member's_sign": {"agree": 4, "disagree": 0}, "on_each_pair's_order": {"agree": 6, "disagree": 0}, "mean_difference": -0.125, "mean_absolute_difference_as_percent_of_the_mean_size": 4.6, "mean_absolute_difference_in_changes_between_members_as_percent_of_their_mean_size": 7.5}, "B2GP-PLYP-D3(BJ) against ωB97M-V": {"on_each_member's_sign": {"agree": 4, "disagree": 0}, "on_each_pair's_order": {"agree": 6, "disagree": 0}, "mean_difference": 0.075, "mean_absolute_difference_as_percent_of_the_mean_size": 2.8, "mean_absolute_difference_in_changes_between_members_as_percent_of_their_mean_size": 4.5}, "CCSD(T) against ωB97M-V": {"on_each_member's_sign": {"agree": 3, "disagree": 0}, "on_each_pair's_order": {"agree": 3, "disagree": 0}, "mean_difference": 0.0, "mean_absolute_difference_as_percent_of_the_mean_size": 1.6, "mean_absolute_difference_in_changes_between_members_as_percent_of_their_mean_size": 6.2}}}, {"quantity": "the threshold at 0 K of dissociative ionisation, in eV", "methods_and_checks": ["A threshold is the least energy that an electron has to bring for the parts at rest, with no barrier or resonance calculated, and a negative one means that the step gives out energy. Single points in PySCF, in a triple-zeta basis with diffuse functions (quadruple zeta for CCSD(T)), on ωB97X-D3(BJ) structures, with a shared spin–orbit shift and, unless the value is vertical, zero-point energy. A member may never have been made. Each ion has the lowest form that any start reached. Other isomers weren't searched for, and may lie lower. The check that follows covers only the members that are marked as within it. On 16 measured thresholds of dissociative ionisation (of halomethanes, three hydrides and three carbonyls), ωB97M-V is off by a mean of 0.25 eV (2.1%), which passes the limit of 3% that was set beforehand, as do its trends."], "members": [{"member": "e⁻ + ZrCp(NH2)3 → Zr(NH2)3⁺ + Cp + 2 e⁻ (X = Cp)", "ωB97M-V": 9.86, "PBE0-D3(BJ)": 9.71, "r²SCAN-D4": 9.63, "B2GP-PLYP-D3(BJ)": 10.02}, {"member": "e⁻ + ZrCl(NH2)3 → Zr(NH2)3⁺ + Cl + 2 e⁻ (X = Cl)", "ωB97M-V": 10.98, "PBE0-D3(BJ)": 10.89, "r²SCAN-D4": 10.95, "B2GP-PLYP-D3(BJ)": 11.01, "CCSD(T)": 11.03}, {"member": "e⁻ + Zr(NH2)4 → Zr(NH2)3⁺ + NH2 + 2 e⁻ (X = NH2, amido)", "ωB97M-V": 9.99, "PBE0-D3(BJ)": 9.82, "r²SCAN-D4": 9.76, "B2GP-PLYP-D3(BJ)": 9.99, "CCSD(T)": 10.07}, {"member": "e⁻ + Zr(NH2)3(NMe2) → Zr(NH2)3⁺ + NMe2 + 2 e⁻ (X = NMe2, dimethylamido)", "ωB97M-V": 9.45, "PBE0-D3(BJ)": 9.3, "r²SCAN-D4": 9.22, "B2GP-PLYP-D3(BJ)": 9.57, "CCSD(T)": 9.64}], "agreement": {"margin": 0.05, "all methods": {"on_each_member's_sign": {"agree": 4, "disagree": 0}, "on_each_pair's_order": {"agree": 5, "disagree": 0, "too_close_to_tell": 1}}, "PBE0-D3(BJ) against ωB97M-V": {"on_each_member's_sign": {"agree": 4, "disagree": 0}, "on_each_pair's_order": {"agree": 6, "disagree": 0}, "mean_difference": -0.14, "mean_absolute_difference_as_percent_of_the_mean_size": 1.4, "mean_absolute_difference_in_changes_between_members_as_percent_of_their_mean_size": 5.1}, "r²SCAN-D4 against ωB97M-V": {"on_each_member's_sign": {"agree": 4, "disagree": 0}, "on_each_pair's_order": {"agree": 6, "disagree": 0}, "mean_difference": -0.18, "mean_absolute_difference_as_percent_of_the_mean_size": 1.8, "mean_absolute_difference_in_changes_between_members_as_percent_of_their_mean_size": 12.7}, "B2GP-PLYP-D3(BJ) against ωB97M-V": {"on_each_member's_sign": {"agree": 4, "disagree": 0}, "on_each_pair's_order": {"agree": 5, "disagree": 0, "too_close_to_tell": 1}, "mean_difference": 0.0775, "mean_absolute_difference_as_percent_of_the_mean_size": 0.8, "mean_absolute_difference_in_changes_between_members_as_percent_of_their_mean_size": 12.1}, "CCSD(T) against ωB97M-V": {"on_each_member's_sign": {"agree": 3, "disagree": 0}, "on_each_pair's_order": {"agree": 3, "disagree": 0}, "mean_difference": 0.107, "mean_absolute_difference_as_percent_of_the_mean_size": 1.1, "mean_absolute_difference_in_changes_between_members_as_percent_of_their_mean_size": 9.2}}}, {"quantity": "the threshold at 0 K of dissociative attachment, with the electron on what remains, in eV", "methods_and_checks": ["A threshold is the least energy that an electron has to bring for the parts at rest, with no barrier or resonance calculated, and a negative one means that the step gives out energy. Single points in PySCF, in a triple-zeta basis with diffuse functions (quadruple zeta for CCSD(T)), on ωB97X-D3(BJ) structures, with a shared spin–orbit shift and, unless the value is vertical, zero-point energy. A member may never have been made. Each ion has the lowest form that any start reached. Other isomers weren't searched for, and may lie lower. Thresholds of attachment aren't checked against measurements."], "members": [{"member": "e⁻ + ZrCp(NH2)3 → Zr(NH2)3⁻ + Cp (X = Cp)", "ωB97M-V": 4.06, "PBE0-D3(BJ)": 3.96, "r²SCAN-D4": 3.89, "B2GP-PLYP-D3(BJ)": 4.08}, {"member": "e⁻ + ZrCl(NH2)3 → Zr(NH2)3⁻ + Cl (X = Cl)", "ωB97M-V": 5.17, "PBE0-D3(BJ)": 5.14, "r²SCAN-D4": 5.22, "B2GP-PLYP-D3(BJ)": 5.07, "CCSD(T)": 4.91}, {"member": "e⁻ + Zr(NH2)4 → Zr(NH2)3⁻ + NH2 (X = NH2, amido)", "ωB97M-V": 4.19, "PBE0-D3(BJ)": 4.07, "r²SCAN-D4": 4.03, "B2GP-PLYP-D3(BJ)": 4.06, "CCSD(T)": 3.95}, {"member": "e⁻ + Zr(NH2)3(NMe2) → Zr(NH2)3⁻ + NMe2 (X = NMe2, dimethylamido)", "ωB97M-V": 3.64, "PBE0-D3(BJ)": 3.55, "r²SCAN-D4": 3.49, "B2GP-PLYP-D3(BJ)": 3.63, "CCSD(T)": 3.52}], "agreement": {"margin": 0.05, "all methods": {"on_each_member's_sign": {"agree": 4, "disagree": 0}, "on_each_pair's_order": {"agree": 5, "disagree": 0, "too_close_to_tell": 1}}, "PBE0-D3(BJ) against ωB97M-V": {"on_each_member's_sign": {"agree": 4, "disagree": 0}, "on_each_pair's_order": {"agree": 6, "disagree": 0}, "mean_difference": -0.085, "mean_absolute_difference_as_percent_of_the_mean_size": 2.0, "mean_absolute_difference_in_changes_between_members_as_percent_of_their_mean_size": 5.9}, "r²SCAN-D4 against ωB97M-V": {"on_each_member's_sign": {"agree": 4, "disagree": 0}, "on_each_pair's_order": {"agree": 6, "disagree": 0}, "mean_difference": -0.107, "mean_absolute_difference_as_percent_of_the_mean_size": 3.1, "mean_absolute_difference_in_changes_between_members_as_percent_of_their_mean_size": 14.2}, "B2GP-PLYP-D3(BJ) against ωB97M-V": {"on_each_member's_sign": {"agree": 4, "disagree": 0}, "on_each_pair's_order": {"agree": 5, "disagree": 0, "too_close_to_tell": 1}, "mean_difference": -0.055, "mean_absolute_difference_as_percent_of_the_mean_size": 1.5, "mean_absolute_difference_in_changes_between_members_as_percent_of_their_mean_size": 11.4}, "CCSD(T) against ωB97M-V": {"on_each_member's_sign": {"agree": 3, "disagree": 0}, "on_each_pair's_order": {"agree": 3, "disagree": 0}, "mean_difference": -0.207, "mean_absolute_difference_as_percent_of_the_mean_size": 4.8, "mean_absolute_difference_in_changes_between_members_as_percent_of_their_mean_size": 9.2}}}]}